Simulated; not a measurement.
{"material": "amorphous Nb₃₈Ti₂₈W₁₈Zr₁₆ oxide", "family": "optical oxide films and glasses", "design": {"base": "Nb", "second": "Ti", "second_percent": 28, "third": "Zr", "third_percent": 16, "fourth": "W", "fourth_percent": 18}, "nominal_atomic_percent": {"Nb": 11.28, "O": 70.33, "Ti": 8.31, "W": 5.34, "Zr": 4.75}, "method": "One cell of this glass, which learned potentials quenched from the melt and DFT then relaxed. One cell's values scatter about the glass's. Springs kept the hot anions from pairing. So fast a quench leaves more disorder than a real glass has, and the composition may really crystallise or unmix. VASP then calculated the cells in r²SCAN+rVV10 at one k-point, without spin. A cell counts as relaxed if no force is over 0.15 eV/Å. A learned potential proposes how the ions follow a strain or a field, and directions in which it slides are pinned. That can leave one cell's modulus a fifth too high. The moduli are Voigt's averages, an upper bound. Neighbours are counted within 1.32 times the cation's usual distance to its three nearest anions, and their means are over the cations. The mean bond length averages each kind of bond's median. The formation energy is from the elements' crystals and molecules, whose runs had their own cutoff and k-meshes, with no correction. The electrons' responses are plain r²SCAN's. The spectrum is of independent electrons on a finer mesh, with the empty bands raised by HSE06's shift. Tauc's line is fitted where α is 30,000 to 200,000 per cm, and no gap is given where it ends well below the cells' lowest transitions. The index is at 633 nm, from ε∞ in a finite field, with that spectrum's dispersion.", "check_against_measurements": {"summary": "Against measurements on dense films and bulk glasses of oxides and oxynitrides, this method's mean error, and its root-mean-square error in a change, were: density 1% low and 5% (45 cases); Young's modulus 18% low and 21% (29 cases); index 1% high and 3% (34 cases); dielectric constant κ 3% low and 37% (76 cases); Tauc gap 13% low and 23% (31 cases, and 1 with no value). Over amorphous materials of all sorts, they were 1% high and 2% for 50 bond lengths, and 1% high and 13% for 53 coordination numbers. No formation energy or thermal conductivity was compared.", "properties": {"density": {"bar": "met", "least_change_taken_as_resolved": "12%"}, "Young's modulus": {"bar": "missed, with an error in a change of 21% (23% among films), against a bar of 11% and 64% for predicting no change", "least_change_taken_as_resolved": "26%"}, "refractive index": {"bar": "missed, with an error in a change of 4.1% among films, against a bar of 3.5% and 19% for predicting no change", "least_change_taken_as_resolved": "7%"}, "dielectric constant κ": {"bar": "missed, with an error in a change of 37% (45% among films), against a bar of 15% and 90% for predicting no change", "least_change_taken_as_resolved": "57%"}, "Tauc gap": {"bar": "missed, with an error in a change of 23%, against a bar of 9% and 39% for predicting no change", "least_change_taken_as_resolved": "26%"}, "mean bond length": {"bar": "missed, with an error in a change of 2.7% among films, against a bar of 2% and 22% for predicting no change", "least_change_taken_as_resolved": "4%"}, "mean coordination number": {"bar": "missed, with an error in a change of 13% (15% among films), against a bar of 10% and 69% for predicting no change", "least_change_taken_as_resolved": "17%"}}}, "atoms_in_the_cell": {"Nb": 12, "O": 71, "Ti": 9, "W": 5, "Zr": 4}, "density_g_per_cm3": 4.225, "youngs_modulus_gpa": 61.71, "mean_coordination": 5.433, "mean_bond_length_angstrom": 1.926, "formation_energy_ev_per_atom": -2.914, "bulk_modulus_gpa": 45.076, "shear_modulus_gpa": 24.26, "failures": [], "structure_from_the_learned_potential": {"cubic_cell_side_angstrom": 11.641, "positions_angstrom": {"Nb": [[9.847, 3.02, 3.563], [11.455, 8.772, 3.696], [2.727, 7.408, 4.189], [2.934, 1.113, 5.742], [6.459, 1.659, 4.558], [3.551, 0.362, 9.177], [5.022, 10.205, 4.038], [7.352, 4.785, 4.744], [11.357, 8.297, 6.785], [4.291, 10.388, 0.319], [5.841, 5.221, 9.491], [11.452, 1.939, 6.263]], "O": [[9.361, 5.217, 0.282], [1.893, 2.645, 6.279], [3.416, 10.147, 9.375], [10.106, 11.447, 0.918], [6.043, 6.861, 1.29], [7.005, 1.197, 6.482], [6.885, 10.746, 8.936], [1.456, 8.055, 2.668], [1.294, 8.962, 7.517], [4.268, 0.39, 10.999], [3.471, 9.131, 4.176], [4.259, 3.558, 7.791], [11.305, 1.714, 2.92], [8.097, 10.32, 6.895], [7.033, 6.416, 10.195], [0.041, 3.352, 0.556], [6.671, 6.489, 5.105], [7.912, 6.075, 3.0], [10.532, 9.185, 5.317], [1.879, 1.141, 9.466], [3.263, 0.087, 4.111], [9.574, 9.666, 2.927], [1.017, 0.835, 1.122], [10.255, 4.573, 2.616], [5.21, 2.179, 3.223], [0.533, 10.476, 9.855], [9.92, 1.815, 5.273], [5.873, 4.748, 3.391], [4.698, 1.798, 5.719], [1.724, 5.554, 3.577], [5.418, 9.09, 11.292], [11.624, 3.482, 4.632], [11.072, 6.535, 7.293], [4.815, 4.974, 11.005], [10.533, 7.253, 3.071], [9.639, 11.274, 9.434], [0.921, 7.872, 5.085], [2.575, 9.74, 0.445], [3.328, 6.958, 5.85], [1.453, 7.873, 10.192], [5.329, 10.435, 5.929], [4.213, 6.717, 3.114], [6.077, 8.739, 3.588], [6.676, 3.646, 8.783], [11.355, 0.684, 7.659], [4.884, 6.151, 8.226], [9.441, 2.311, 1.65], [2.426, 2.686, 3.649], [0.94, 0.734, 5.12], [3.609, 4.387, 5.086], [2.933, 0.08, 7.232], [10.875, 1.546, 10.709], [11.184, 4.91, 9.733], [9.152, 4.476, 4.927], [6.489, 3.635, 5.951], [5.164, 0.997, 8.322], [3.752, 4.316, 1.779], [3.093, 6.883, 0.553], [7.841, 2.715, 3.759], [8.295, 8.681, 9.84], [6.547, 11.605, 3.946], [11.282, 3.452, 7.411], [1.383, 5.134, 6.206], [0.29, 6.207, 0.583], [4.761, 10.685, 2.07], [10.114, 9.065, 7.951], [0.52, 10.439, 3.145], [11.148, 8.979, 0.639], [7.887, 9.944, 0.508], [2.007, 5.293, 8.554], [8.857, 7.744, 1.013]], "Ti": [[4.394, 5.839, 0.994], [0.347, 5.052, 7.931], [0.039, 0.49, 9.428], [1.743, 9.282, 9.246], [6.506, 11.2, 7.154], [5.745, 2.663, 7.496], [4.296, 3.718, 3.356], [9.422, 6.202, 2.119], [6.087, 6.892, 3.302]], "W": [[11.043, 4.868, 11.5], [9.546, 9.661, 1.183], [10.923, 1.478, 0.929], [1.68, 4.148, 4.65], [8.625, 10.041, 8.712]], "Zr": [[3.384, 5.277, 7.095], [7.14, 8.02, 11.492], [1.436, 8.027, 0.61], [1.414, 0.536, 3.13]]}}, "structure_relaxed_by_dft": {"cubic_cell_side_angstrom": 11.594, "positions_angstrom": {"Nb": [[9.83, 2.991, 3.545], [11.328, 8.713, 3.686], [2.657, 7.315, 4.046], [2.949, 1.024, 5.853], [6.458, 1.692, 4.669], [3.425, 0.602, 9.362], [4.942, 10.116, 3.962], [7.358, 4.762, 4.7], [11.418, 8.278, 6.774], [4.227, 10.402, 0.343], [5.735, 5.239, 9.296], [11.405, 1.919, 6.24]], "O": [[9.317, 5.109, 0.233], [1.932, 2.61, 6.277], [3.41, 10.269, 9.631], [10.06, 11.375, 0.937], [5.983, 6.735, 1.207], [6.913, 1.158, 6.623], [6.809, 10.649, 8.481], [1.315, 7.94, 2.64], [1.401, 9.023, 7.435], [4.083, 0.556, 11.18], [3.405, 9.041, 3.867], [4.511, 3.893, 7.787], [11.283, 1.675, 2.93], [8.291, 10.113, 6.637], [6.921, 6.408, 10.075], [0.113, 3.291, 0.622], [6.604, 6.436, 5.048], [7.853, 5.961, 2.934], [10.482, 9.124, 5.351], [1.728, 1.394, 9.485], [3.279, 0.009, 4.198], [9.465, 9.605, 2.921], [1.019, 0.773, 1.121], [10.254, 4.547, 2.576], [5.193, 2.062, 3.33], [0.537, 10.537, 9.818], [9.86, 1.794, 5.252], [5.866, 4.645, 3.356], [4.666, 1.772, 5.845], [1.732, 5.453, 3.521], [5.359, 9.086, 11.28], [0.001, 3.446, 4.623], [11.115, 6.53, 7.338], [4.716, 4.971, 10.815], [10.378, 7.202, 3.082], [9.486, 11.278, 9.335], [0.901, 7.806, 5.05], [2.56, 9.716, 0.702], [3.329, 7.027, 5.723], [1.518, 7.981, 10.117], [5.182, 10.115, 5.859], [4.18, 6.591, 3.037], [6.009, 8.646, 3.448], [6.819, 3.699, 8.747], [11.294, 0.645, 7.609], [4.833, 6.407, 8.16], [9.397, 2.283, 1.674], [2.425, 2.618, 3.617], [0.976, 0.699, 5.142], [3.638, 4.355, 5.037], [2.929, 0.076, 7.419], [10.726, 1.581, 10.693], [11.242, 4.809, 9.719], [9.157, 4.485, 4.894], [6.538, 3.538, 5.896], [4.922, 1.437, 8.674], [3.782, 4.196, 1.704], [3.007, 6.808, 0.561], [7.832, 2.697, 3.756], [8.172, 8.707, 9.732], [6.584, 11.49, 4.307], [11.266, 3.422, 7.384], [1.414, 5.108, 6.169], [0.243, 6.189, 0.596], [4.844, 10.766, 2.057], [10.195, 9.041, 8.002], [0.491, 10.374, 3.169], [11.059, 8.908, 0.62], [7.81, 9.899, 0.482], [2.08, 5.324, 8.516], [8.775, 7.678, 0.96]], "Ti": [[4.339, 5.749, 0.897], [0.424, 5.025, 7.912], [11.587, 0.583, 9.398], [1.81, 9.405, 9.18], [6.673, 10.905, 6.686], [5.849, 2.684, 7.596], [4.305, 3.645, 3.312], [9.363, 6.135, 2.046], [6.033, 6.809, 3.217]], "W": [[11.031, 4.787, 11.481], [9.452, 9.599, 1.165], [10.889, 1.443, 0.949], [1.72, 4.069, 4.645], [8.627, 9.973, 8.55]], "Zr": [[3.429, 5.428, 7.022], [7.045, 7.971, 11.387], [1.395, 8.02, 0.571], [1.447, 0.494, 3.145]]}}, "run_times": ["melt and quench on the learned potential PET-MAD-S 1.6 (with VASP's single points, to correct its pressure), 6 runs (98 to 101 atoms): 3,977 to 8,525 s each on 4 vCPUs (AMD EPYC, Intel Xeon).", "r²SCAN+rVV10 relaxation in VASP, 6 runs (98 to 101 atoms): 600 to 4,103 s each on 16 vCPUs (AMD EPYC, Intel Xeon).", "r²SCAN response to a field in VASP, 4 runs (98 to 101 atoms): 1,848 to 11,251 s each on 16 vCPUs (AMD EPYC, Intel Xeon).", "r²SCAN+rVV10 force constants in VASP, 4 runs (98 to 101 atoms): 913 to 1,241 s each on 16 vCPUs (AMD EPYC).", "r²SCAN+rVV10 elastic constants in VASP, 6 runs (98 to 101 atoms): 1,010 to 2,121 s each on 16 vCPUs (AMD EPYC, Intel Xeon).", "HSE06 levels in VASP, 4 runs (98 to 101 atoms): 352 to 788 s each on 16 vCPUs (AMD EPYC, Intel Xeon).", "r²SCAN optical spectrum in VASP, 4 runs (98 to 101 atoms): 720 to 1,583 s each on 16 vCPUs (AMD EPYC, Intel Xeon)."]}